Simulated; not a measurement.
{"formula": "Ba2TiSi2O8", "space_group": "P4bm", "property": "effective masses", "method": {"name": "r²SCAN without spin–orbit coupling or phonons, as the bare bands' conductivity masses, averaged over each edge's carriers at 300 K", "program": "The DFT code and BoltzTraP2 26.3.1"}, "notes": ["A carrier's mass is the harmonic mean over directions.", "The distance to the next band is the least at one k-point, among the states within 0.1 eV of the edge.", "Values are capped at 50 mₑ. A heavier mass is only rough, and the interpolation's noise can make it far too light.", "Coordinates of k are in the reciprocal axes of the conventional cell.", "The remaining notes are on the crystal's structure and ground state.", "In a wide-gap oxide of Ti, V, Nb, Ta, Mo or W, the gap in r²SCAN is typically 0 to 15% below the measured edge of absorption, by our tests."], "caution": "Some of these results are doubtful; see the notes after them.", "structure": {"cell": {"a": 8.552, "c": 5.214}, "sites": [["Ba", "4c", 0.1731, 0.6731, 0], ["Ti", "2a", 0, 0, 0.4595], ["Si", "4c", 0.3719, 0.8719, 0.483], ["O", "2a", 0, 0, 0.7832], ["O", "2b", 0.5, 0, 0.3673], ["O", "4c", 0.3736, 0.8736, 0.7883], ["O", "8d", 0.0772, 0.2073, 0.3516]], "relaxed_in": "r²SCAN", "starting_structure": "a measured one from the Crystallography Open Database"}, "values": {"electron_mass_mₑ": 4.4, "electron_masses_by_direction_mₑ": {"in the ab plane": 3.0, "along c": "over 50"}, "electron_density_of_states_mass_mₑ": 7.1, "effective_density_of_conduction_states_at_300_K_per_cm3": 4.7e+20, "conduction_bottom_at": "Γ", "distance_to_the_next_conduction_band_eV": 0.04, "hole_mass_mₑ": 3.9, "hole_masses_by_direction_mₑ": {"in the ab plane": 2.7, "along c": "over 50"}, "hole_density_of_states_mass_mₑ": 12, "effective_density_of_valence_states_at_300_K_per_cm3": 1e+21, "valence_top_at": "near k = (0.25, 0.25, 0)", "distance_to_the_next_valence_band_eV": 0.0}, "ground_state": {"method": "r²SCAN", "program": "dft", "energy_above_hull_meV_per_atom": 0, "magnetic_order": "none"}, "notes_on_the_results": {"notes": ["Electrons, whose edge lies at Γ: 2.97 mₑ in the ab plane and 380 along c, with a harmonic mean of 4.44. Their density-of-states mass, with all bands and valleys, is 7.06 mₑ. At the edge's own wavevector, the next band lies 0.17 eV higher. Among the states within 0.1 eV of the edge, that vertical distance falls to about 0.04 eV.", "Holes, whose edge lies at a point near k = (0.25, 0.25, 0): 2.69 mₑ in the ab plane and 57 along c, with a harmonic mean of 3.95. Their density-of-states mass, with all bands and valleys, is 11.7 mₑ. At the edge's own wavevector, the next band lies 0.28 eV lower. Among the states within 0.1 eV of the edge, that vertical distance falls to zero."], "on_the_method": {"known_error": "We have no test on bands as narrow as its electrons' and holes', whose masses depend strongly on the functional, and whose real carriers often hop as small polarons."}}, "run_times": {"this_property": ["r²SCAN single point with band energies, 6 runs (26 atoms, 24 k-points): from 11 s (bands at 24 k-points) to 88 s (bands at 221 k-points) on 16 vCPUs, summing to 4.8 min.", "r²SCAN single point with band energies (26 atoms, 24 k-points, bands at 2 k-points): 15 s on 4 vCPUs (AMD EPYC).", "BoltzTraP2, band interpolation and Boltzmann transport (26 atoms, 11 bands, 586 irreducible k-points): 11 s on 4 vCPUs (AMD EPYC).", "Together these used 78 vCPU-minutes."]}}